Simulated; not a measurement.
{"material": "amorphous Al₈₉La₁₁ oxynitride with 43% N", "nominal_atomic_percent": {"Al": 39.83, "La": 4.92, "N": 23.76, "O": 31.49}, "how_its_cells_were_made": "The learned potential PET-MAD-S 1.6 cooled 6 melts of about 102 atoms (starting temperature 3200 to 3900 K) at 71 to 85 K/ps, with its pressure corrected to DFT's, to 45% of their starting temperature, and then to 300 K in a few ps. VASP, in r²SCAN+rVV10 without spin, then relaxed each glass's atoms and volume at 0 K. Springs kept the hot anions from pairing. So fast a quench leaves more disorder than a real glass has, and the composition may really crystallise or unmix.", "cell": "Number 6 of 6. One cell's values scatter about the glass's.", "atoms_in_the_cell": {"Al": 42, "La": 5, "N": 25, "O": 33}, "structure": {"method": "A learned potential's quench, last relaxed in r²SCAN+rVV10 by our DFT code.", "cubic_cell_side_angstrom": 10.879, "positions_angstrom": {"Al": [[2.15, 3.88, 6.7], [4.1, 6.12, 6.67], [5.55, 3.11, 2.76], [10.76, 1.05, 0.58], [1.17, 6.34, 5.15], [6.16, 7.97, 10.51], [4.26, 1.11, 1.05], [6.84, 7.65, 4.98], [4.0, 5.06, 4.2], [4.76, 2.84, 5.78], [9.3, 7.32, 6.01], [7.76, 9.82, 7.33], [2.94, 0.71, 7.05], [4.66, 0.02, 4.22], [7.89, 10.22, 4.55], [0.52, 1.1, 6.54], [0.97, 5.15, 10.22], [5.83, 6.43, 2.27], [7.73, 5.2, 3.61], [8.0, 8.32, 2.04], [5.55, 8.15, 7.82], [5.91, 0.57, 6.58], [9.47, 6.28, 1.04], [10.01, 3.49, 2.3], [2.07, 10.77, 10.0], [0.3, 8.47, 2.68], [2.69, 3.78, 1.69], [4.95, 10.55, 9.34], [10.21, 4.8, 7.59], [10.36, 0.79, 3.61], [1.34, 5.72, 2.35], [4.29, 7.91, 4.74], [10.19, 10.37, 9.11], [1.7, 9.95, 4.76], [1.44, 3.25, 4.32], [9.9, 3.47, 5.34], [8.67, 1.89, 7.82], [8.66, 7.48, 8.95], [0.6, 7.86, 10.68], [6.07, 2.41, 9.2], [0.65, 2.38, 8.81], [7.72, 2.26, 3.82]], "La": [[1.78, 8.24, 7.75], [4.11, 5.46, 9.81], [3.79, 8.88, 1.62], [7.13, 5.06, 7.29], [7.55, 0.52, 0.73]], "N": [[0.18, 4.1, 9.02], [5.78, 4.88, 3.22], [6.79, 7.28, 8.94], [1.87, 2.2, 7.42], [3.11, 3.57, 5.0], [3.06, 6.56, 5.16], [9.29, 6.39, 7.63], [8.08, 6.3, 4.99], [5.37, 1.12, 10.39], [1.58, 10.44, 6.45], [8.17, 8.86, 5.78], [1.0, 3.91, 2.65], [8.86, 3.72, 3.82], [10.05, 1.67, 2.02], [0.4, 10.06, 3.55], [5.93, 9.99, 7.86], [0.21, 1.97, 4.91], [4.2, 0.96, 5.77], [8.99, 3.49, 6.93], [10.32, 1.05, 8.07], [4.03, 2.67, 1.9], [5.44, 7.47, 6.14], [5.58, 7.84, 3.42], [0.85, 9.44, 9.59], [0.57, 4.64, 5.8]], "O": [[6.99, 2.23, 2.2], [7.29, 8.88, 0.55], [9.65, 10.87, 10.7], [2.95, 10.85, 0.61], [6.05, 2.51, 4.5], [9.27, 4.58, 1.2], [5.81, 4.15, 9.27], [5.12, 4.71, 6.01], [3.11, 5.44, 2.51], [1.13, 1.44, 10.29], [4.81, 0.04, 2.45], [0.46, 6.06, 0.86], [9.67, 7.26, 10.39], [4.79, 9.09, 10.31], [1.44, 8.4, 1.31], [7.77, 0.65, 6.86], [1.56, 6.75, 9.63], [3.38, 9.45, 4.3], [5.19, 6.86, 0.68], [9.7, 7.84, 2.01], [5.67, 2.24, 7.39], [0.81, 6.91, 3.5], [3.28, 10.81, 8.67], [2.37, 4.32, 0.05], [7.99, 9.8, 2.88], [8.69, 0.89, 4.34], [8.95, 9.25, 8.51], [7.78, 1.98, 9.33], [0.25, 7.6, 5.95], [7.66, 6.5, 2.05], [6.21, 10.54, 4.95], [3.98, 7.32, 8.16], [3.03, 5.03, 7.66]]}}, "density": {"method": "The volume that VASP's r²SCAN+rVV10 gave after the learned potential's quench.", "known_error": "It was 4% from the measured density (root mean square) in 45 oxide glasses and dense films.", "g_per_cm3": 3.49}, "thermal_conductivity": {"method": "Calculated by the harmonic theory of Allen and Feldman, in r²SCAN+rVV10 without spin, by our plane-wave PAW DFT code. That relaxed the cell's atoms again at its volume, to 0.003 eV/Å, and found its force constants by perturbation theory, at 500 eV and Γ. They were interpolated to 4×4×4 wavevectors, with the long-ranged forces of the Born charges. A mode's diffusivity sums its couplings to the others by the heat flux, and we gave that sum's delta function a Gaussian's standard deviation of 1.4 meV, which is four spacings of the lower half of the modes. The modes have Bose–Einstein statistics, and the structure is frozen at every temperature. Anharmonicity, the long free paths of sound waves, any electrons' heat and a film's interfaces are left out.", "known_error": "It usually reads low, and it failed its check on films. For about 55 bulk oxide glasses at room temperature, it gave a median 0.8 of the measured value, and 0.65 to 1.1 for eight in ten. About a quarter of those were measured as diffusivities, which we multiplied by our own heat capacities. For 19 oxide and nitride films the median was 0.8 too, but that range was 0.5 to 1.6, and it predicted the changes between one laboratory's films no better than assuming none. In–Zn and In–Ga–Zn oxides read 0.45 to 0.75, and no oxide of Hf or Zr could be checked. Other temperatures are nearly unchecked, and the cold values can be much lower still, as Si₃N₄'s was at 100 K.", "at_300_k_w_per_m_k": 1.13, "along_x_y_and_z_at_300_k_w_per_m_k": [1.11, 1.15, 1.14], "by_temperature_w_per_m_k": {"100 K": 0.431, "150 K": 0.689, "200 K": 0.885, "250 K": 1.03, "300 K": 1.13, "400 K": 1.27, "500 K": 1.35, "600 K": 1.39}}, "dielectric_response": {"method": "Perturbation theory in r²SCAN+rVV10 by our DFT code, on a shifted 2×2×2 mesh, with the ions' part from the harmonic modes at Γ. One soft mode can dominate that part in a cell.", "known_error": "These weren't themselves checked against measurements. In 356 oxide cells both constants were a median 2% above those of a method in VASP, whose static constant erred by about 25% against measured oxides. That one was 1.6 to 1.8 times too high for five of nine films with much La or Zr, and only 0.4 to 0.6 of the four highest measured constants, those of Nb₂O₅, SrTa₂O₆, LaLuO₃ and a bismuth borate.", "electronic_dielectric_constant": 3.62, "static_dielectric_constant": 10.5, "mean_born_charges_e": {"Al": 2.58, "La": 3.99, "N": -2.37, "O": -2.1}}, "run_times": ["r²SCAN+rVV10 relaxation, perturbation theory with a field and Allen–Feldman sums in our DFT code (105 atoms): 678 s on 16 vCPUs (Intel Xeon)."]}